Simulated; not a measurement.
{"formula": "Rb3Ta(O2)4", "space_group": "I-42m", "property": "surface energy and band edges", "of": {"face": "(0 0 1)", "termination": "half a plane of Rb, with 2 O at 0.52 Å beneath it as cut"}, "method": {"name": "r²SCAN on a slab, with HSE06 for the band edges that are marked so", "program": "dft", "known_error": "In our tests on ten faces, ionisation energies were on average 0.4 eV off in HSE06 and 0.8 in r²SCAN, and up to 1.1 and 1.7 too low (MgO), and seven faces' affinities 0.3 and 0.4 eV off on average, and up to 0.9 and 1.2; the surface energy is untested."}, "notes": ["The band edges are the crystal's own, and leave out the face's states in the gap.", "The cut leaves half of one plane on each side, and a face that ends in a whole plane can have very different values.", "The cut breaks 31.8 Rb–O (2.81 to 3.33 Å) bonds per nm², for the two new faces together.", "The slab is bare and stoichiometric. A learned potential (PET-OMat) chose its cut and starting positions, from which r²SCAN relaxed it, with its middle held. A reconstruction may have been missed.", "The values leave out spin–orbit coupling.", "The remaining notes are on the crystal's structure and ground state.", "In a wide-gap oxide of Ti, V, Nb, Ta, Mo or W, the gap in r²SCAN is typically 0 to 15% below the measured edge of absorption, by our tests."], "caution": "Some of these results are doubtful; see the notes after them.", "values": {"surface_energy_J_per_m2": 0.35, "ionisation_energy_eV": 4.62, "electron_affinity_eV": 0.7, "ionisation_energy_hse06_eV": 5.59, "electron_affinity_hse06_eV": 0.14, "gap_at_face_eV": 3.63, "filled_surface_states_above_valence_top_eV": 0.13, "empty_surface_states_below_conduction_bottom_eV": 0.16, "tensile_surface_stress_averaged_over_directions_N_per_m": 0.4, "outer_atoms_move_out_from_slab_middle_A": {"Rb": -0.43}}, "structure": {"cell": {"a": 7.096, "c": 7.977}, "sites": [["Rb", "2a", 0, 0, 0], ["Rb", "4d", 0, 0.5, 0.25], ["Ta", "2b", 0, 0, 0.5], ["O", "8i", 0.135, 0.135, 0.3153], ["O", "8i", 0.2045, 0.2045, 0.4809]], "relaxed_in": "r²SCAN", "starting_structure": "a calculated one from the Materials Project", "slab": {"atoms": 60, "thickness_A": 19.9, "surface_cell": {"a": 7.1, "b": 7.1, "gamma": 90.0}}}, "ground_state": {"method": "r²SCAN", "program": "dft", "energy_above_hull_meV_per_atom": 96, "magnetic_order": "none"}, "notes_on_the_results": {"notes": ["The lowest of the face's empty states lies only 0.86 eV under the vacuum level, and so may reach well outside the face.", "Another cut of this face, which the learned potential puts about as low or lower, wasn't calculated to the end or failed a check."]}, "run_times": {"this_property": ["The learned potential PET-OMat, first guess at the structure, which DFT may not use (12 atoms): 11 s on 4 vCPUs (Intel Xeon).", "The learned potential PET-OMat, screening and relaxations of candidate slabs, 4 runs (at most 128 atoms): from 79 s (1 face) to 9.0 min (12 faces) on 16 vCPUs, summing to 17 min.", "r²SCAN single point, 2 runs (96 atoms, cell with vacuum): 5 s (6 k-points) and 13 s (40 k-points) on one H100 GPU.", "r²SCAN single point, 13 runs: from 10 s (12 atoms, 63 k-points) to 3.8 min (36 atoms, 64 k-points, cell with vacuum) on 4 vCPUs, summing to 14 min.", "r²SCAN single point, 2 runs: 34 s (12 atoms, 1,160 k-points) and 1.8 min (48 atoms, 81 k-points, cell with vacuum) on 16 vCPUs (AMD EPYC).", "r²SCAN relaxation in a fixed cell, 2 runs (72 atoms, 6 k-points, cell with vacuum): 33 s (5 steps) and 43 s (6 steps) on 16 vCPUs (AMD EPYC).", "r²SCAN relaxation in a fixed cell, 2 runs (cell with vacuum): 4 s (36 atoms, 36 k-points, 4 steps) and 4 s (48 atoms, 6 k-points, 5 steps) on one H100 GPU.", "r²SCAN relaxation in a fixed cell, 2 runs (36 atoms, 9 k-points, cell with vacuum): 36 s (5 steps) and 62 s (8 steps) on 4 vCPUs.", "r²SCAN relaxation in a fixed cell, 3 runs (cell with vacuum): from 26 s (60 atoms, 9 k-points, 5 steps) to 2.0 min (60 atoms, 36 k-points, 6 steps) on 16 vCPUs (Intel Xeon), summing to 3.9 min.", "r²SCAN single point, 6 runs (cell with vacuum): from 12 s (60 atoms, 9 k-points) to 1.7 min (60 atoms, 64 k-points) on 16 vCPUs, summing to 4.9 min.", "r²SCAN single point, 3 runs (cell with vacuum): from 35 s (36 atoms, 4 k-points) to 77 s (48 atoms, 4 k-points) on 4 vCPUs (Intel Xeon), summing to 2.9 min.", "r²SCAN single point with band energies, 3 runs (cell with vacuum): from 58 s (60 atoms, 9 k-points, bands at 16 k-points) to 1.9 min (96 atoms, 6 k-points, bands at 14 k-points) on 16 vCPUs (Intel Xeon), summing to 4.2 min.", "r²SCAN single point with band energies (12 atoms, 3×3×3 k-mesh, bands at 1 k-point): 11 s on 4 vCPUs (Intel Xeon).", "HSE06 single point with band energies, 2 runs (12 atoms, 3×3×3 k-mesh, bands at 1 k-point): 11 to 13 s each on 16 vCPUs.", "HSE06 single point, 4 runs (cell with vacuum): from 53 s (36 atoms, 4 k-points) to 3.0 min (36 atoms, 9 k-points) on 16 vCPUs (Intel Xeon), summing to 7.8 min.", "r²SCAN single point with band energies (12 atoms, 32 k-points, bands at 1 k-point): 4 s on 4 vCPUs (AMD EPYC 9R45).", "Together these used 12 vCPU-hours and 27 s of an H100.", "These runs were for 6 cuts of its faces together."]}}